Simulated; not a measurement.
{"formula": "LaY2Fe", "space_group": "Pnma", "property": "electric field gradients and quadrupole couplings", "method": {"name": "r²SCAN", "program": "dft", "known_error": "In our tests on 74 crystals, none a known magnet or with a U, 83 quadrupole couplings lay typically 10% from the measured ones, but small ones can be far off, and in four salts with nearly degenerate d orbitals Fe's Mössbauer splittings were mostly 1.6 to 3 times too large."}, "notes": ["The gradients are for atoms at rest. Vzz is the tensor's principal value of largest size. A coupling is the size of eQVzz/h, for the isotope's tabulated quadrupole moment Q (Stone, IAEA, INDC(NDS)-0833, 2021).", "The remaining notes are on the crystal's structure and ground state.", "r²SCAN puts the magnetic metals Cr, Fe and Co too low in energy beside many of their compounds, so one that has been made can seem unstable, most of all where that element is among its competing phases.", "r²SCAN can give a metal moments that are too large, or that the real one lacks, and can choose the wrong order."], "caution": "Some of these results are doubtful; see the notes after them.", "values": {"sites": {"La": {"Vzz_1e21_V_per_m2": 19.5, "asymmetry": 0.3, "Vzz_axis": "towards a neighbouring Fe", "isotope": "139La", "quadrupole_coupling_size_MHz": 97.0, "highest_NQR_line_MHz": 20.6}, "Y": {"Vzz_1e21_V_per_m2": -5.32, "asymmetry": 0.41}, "Fe": {"Vzz_1e21_V_per_m2": 4.72, "asymmetry": 0.12}}}, "structure": {"cell": {"a": 7.14, "b": 9.489, "c": 6.619}, "sites": [["La", "4c", 0.0673, 0.25, 0.1217], ["Y", "8d", 0.166, 0.0648, 0.6698], ["Fe", "4c", 0.373, 0.25, 0.9718]], "relaxed_in": "r²SCAN", "starting_structure": "a guess, made by putting other elements into a known structure and scaling its cell"}, "ground_state": {"method": "r²SCAN", "program": "dft", "energy_above_hull_meV_per_atom": 137, "magnetic_order": "antiferromagnetic"}, "notes_on_the_results": {"notes": ["At Y and Fe, a coarser mesh of k-points may change the gradient by up to a quarter, or by 0.04 × 10²¹ V/m² where it is small.", "The gradients are those of the magnetic state, whose order, uneven filling of the orbitals or slight distortion can give a site a gradient or an asymmetry that the structure's symmetry forbids. Where it makes a site's atoms differ, the largest is given. Vzz runs from +17.9 to +19.5 at La and from +4.17 to +4.72 at Fe. An NQR line leaves out the hyperfine field of that order, which would split it.", "The remaining notes are on the crystal's structure and ground state.", "In its magnetic order, a distortion shifts atoms by up to 0.01 Å, which is averaged out in the structure that is given."]}, "run_times": {"this_property": ["r²SCAN single point with electric field gradients, 2 runs (32 atoms, spin-polarised): 2.1 min (72 k-points) and 3.0 min (120 k-points) on 16 vCPUs (AMD EPYC)."]}}